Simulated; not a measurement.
{"formula": "Ba5B4TeO14", "space_group": "P4/mnc", "property": "spin–orbit splittings at the band edges", "method": {"name": "r²SCAN with spin–orbit coupling", "program": "dft", "known_error": "In our tests on 11 semiconductors with no atom heavier than tellurium, r²SCAN's split-off energies were typically 5% under the measured ones (in Carrier and Wei, arXiv:cond-mat/0403409), while its gaps are usually too narrow, and its spin splittings have had only one test against measurement (Sakano et al., arXiv:1205.3005)."}, "notes": ["The bands, and so the gap, were made self-consistent with spin–orbit coupling, with no atom moved.", "The crystal has an inversion, which with time reversal keeps every level twofold, so no band's spins are split.", "The remaining notes are on the crystal's structure and ground state.", "The gap in r²SCAN is typically 20 to 30% too narrow, by our tests."], "values": {"r²SCAN_gap_without_the_coupling_eV": 3.53, "r²SCAN_gap_with_the_coupling_eV": 3.54, "valence_top_at": "M", "conduction_bottom_at": "Γ", "valence_spin_splitting_meV": 0, "valence_spin_splitting_coefficient_α_eV_Å": 0, "conduction_spin_splitting_meV": 0, "conduction_spin_splitting_coefficient_α_eV_Å": 0}, "structure": {"cell": {"a": 7.951, "c": 10.875}, "sites": [["Ba", "2a", 0, 0, 0], ["Ba", "8g", 0.1645, 0.6645, 0.25], ["B", "8h", 0.1494, 0.3721, 0], ["Te", "2b", 0, 0, 0.5], ["O", "4e", 0, 0, 0.3263], ["O", "8h", 0.2525, 0.5219, 0], ["O", "16i", 0.103, 0.3069, 0.1098]], "relaxed_in": "r²SCAN", "starting_structure": "a guess, made by putting other elements into another crystal's structure, and relaxing or resizing it with learned potentials"}, "ground_state": {"method": "r²SCAN", "program": "dft", "energy_above_hull_meV_per_atom": 0, "magnetic_order": "none"}, "notes_on_the_results": {"notes": ["Without the coupling, neither edge is a threefold level that lies clear of the other bands, so no split-off energy is given."]}, "run_times": {"this_property": ["r²SCAN+SOC single point with band energies (48 atoms, 3×3×3 k-mesh, with a search for the band edges over many further k-points): 48 s on 16 vCPUs (AMD EPYC)."]}}